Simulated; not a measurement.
{"formula": "BaMgCoF6", "space_group": "C2/c", "property": "refractive index and optical absorption", "method": {"name": "r²SCAN+U by independent particles, moved to HSE06's gap, without excitons, local fields, phonons or spin–orbit coupling", "program": "dft", "known_error": "We have no test on magnets, and in our tests on 54 other crystals with direct gaps over 1.2 eV, it missed the refractive index measured below the gap by 3% on average."}, "notes": ["In a magnet one shift for all transitions is crude, and those within an ion's own shell, which colour many such crystals, are missing.", "The onsets share the error of HSE06's gap. In our tests on 44 magnetic insulators of 3d metals, HSE06 missed the measured gap, mostly an edge of absorption, by 0.7 eV on average, and was usually too wide.", "Coordinates of k are in the reciprocal axes of the conventional cell.", "The remaining notes are on the crystal's structure and ground state.", "The crystal's structure is within 0.1 Å of space group P-31c.", "In our tests on five chlorides and bromides, the gap in r²SCAN with a U was up to 1.5 eV too narrow. We have tested no fluoride, whose gap may be several eV too narrow.", "r²SCAN+U can choose the wrong magnetic order, or give one to a crystal that really has none.", "With a U, an order of the d orbitals can distort a crystal far more than it really does."], "caution": "The crystal's structure or ground state is in some doubt; see the notes after the results.", "values": {"refractive_index_at_long_wavelengths": 1.45, "electronic_permittivity": 2.1, "refractive_index_at_589_nm": 1.46, "birefringence_at_long_wavelengths": 0.003, "birefringence_at_589_nm": 0.004, "abbe_number": 88, "onset_of_direct_absorption_at_1_per_μm_eV": 7.91, "onset_above_band_gap_eV": 2.76, "onset_of_direct_absorption_at_10_per_μm_eV": 9.07, "direct_absorption_at_589_nm_per_μm": 0, "efficiency_of_an_ideal_solar_cell_0.5_μm_thick_by_direct_absorption_percent": 0.0}, "structure": {"cell": {"a": 5.33, "b": 9.277, "c": 11.127, "beta": 90.07}, "sites": [["Ba", "4a", 0, 0, 0], ["Mg", "4e", 0, 0.3344, 0.25], ["Co", "4e", 0, 0.667, 0.25], ["F", "8f", 0.1167, 0.4964, 0.3524], ["F", "8f", 0.1815, 0.1906, 0.3508], ["F", "8f", 0.1936, 0.1864, 0.8503]], "relaxed_in": "r²SCAN+U (U = 2.3 eV on Co)", "starting_structure": "a calculated one from the Alexandria database"}, "ground_state": {"method": "r²SCAN+U", "program": "dft", "energy_above_hull_meV_per_atom": 30, "magnetic_order": "ferromagnetic", "kind_of_order_is_decided_in_this_method": false}, "notes_on_the_results": {"notes": ["Every transition is moved up by 1.16 eV, which makes the least direct gap 5.16 eV, as in HSE06. That is also its band gap, to within 0.02 eV.", "The transition across r²SCAN+U's least direct gap, at the zone-boundary point k = (0.5, 0.5, 0), is forbidden or nearly so: its Kane energy 2|p|²/m is under 0.01 eV. No transition at that point up to 3.0 eV higher has a mean Kane energy of 1 eV.", "Direct absorption that is under 1 per μm, but can still matter in a thick piece, begins at the least direct gap of 5.16 eV.", "The polarisations' onsets lie close together: their spread, from where one reaches 1 per μm to where all do, is 0.02 eV.", "Up to 12 eV, the mean ε₂, smoothed, has peaks of 0.29 at 8.2 eV, 1.2 at 9.3 eV and 1.7 at 11.2 eV.", "The remaining notes are on the crystal's structure and ground state.", "The crystal's relaxation began in space group P-31c with 18 atoms in the primitive cell, and didn't keep that symmetry.", "The magnetic order is undecided, since the lowest states are too close to rank with confidence."]}, "run_times": {"this_property": ["HSE06 single point with band energies (18 atoms, 24 k-points, bands at 3 k-points, spin-polarised): 68 s on 16 vCPUs (AMD EPYC).", "r²SCAN+U single point with independent-particle optics, 2 runs (18 atoms, 147 k-points, spin-polarised): 52 s (1 k-point for the optics, 53 empty bands) and 18 min (78 empty bands) on 16 vCPUs (AMD EPYC).", "Together these used 5.3 vCPU-hours."]}}